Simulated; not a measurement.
{"formula": "SrGa2Ge2O8", "space_group": "P2_1/c", "property": "relaxed structure and formation energy", "method": {"name": "r²SCAN", "program": "dft", "known_error": "On oxides and halides in our tests, it missed measured formation enthalpies by 0.07 eV per atom and volumes by 1% on average. Its competing phases and elements may have used any of our builds. Put on one zero, their energies agreed within 0.13 meV per atom in nine of ten, but about one magnetic run in fifty ended in another state."}, "notes": ["A learned potential took the relaxation's first steps, and DFT finished it. No distortion of lower symmetry was looked for, except any that an order of spins or orbitals brings, so the crystal may be unstable against one.", "The hull is built from a list of measured and predicted phases of these elements, in the same method. Most of those were relaxed by a learned potential and then loosely by DFT, which in a few left the potential's cell as it was.", "A label such as Ga1 counts that element's sites, in the structure's order.", "Our list of phases has no other structure of this formula, so none was compared.", "The gap in r²SCAN is typically 20 to 30% too narrow, by our tests."], "structure": {"cell": {"a": 8.592, "b": 9.694, "c": 9.214, "beta": 90.51}, "sites": [["Sr", "4e", 0.2499, 0.0869, 0.1152], ["Ga", "4e", 0.069, 0.6934, 0.0532], ["Ga", "4e", 0.4329, 0.0762, 0.7348], ["Ge", "4e", 0.0618, 0.0799, 0.7428], ["Ge", "4e", 0.4411, 0.6986, 0.0575], ["O", "4e", 0.0166, 0.0789, 0.3089], ["O", "4e", 0.0666, 0.6271, 0.6183], ["O", "4e", 0.0697, 0.1976, 0.6001], ["O", "4e", 0.2448, 0.075, 0.8292], ["O", "4e", 0.2614, 0.6348, 0.0022], ["O", "4e", 0.4243, 0.1981, 0.5843], ["O", "4e", 0.433, 0.6296, 0.6174], ["O", "4e", 0.4809, 0.0917, 0.3055]], "relaxed_in": "r²SCAN", "before_relaxation": {"source": "a measured one from the Crystallography Open Database", "space_group": "P2_1/c", "cell": {"a": 8.57, "b": 9.666, "c": 9.21, "beta": 90.56}, "sites": [["Sr", "4e", 0.2502, 0.0873, 0.1147], ["Ga", "4e", 0.0689, 0.6942, 0.0527], ["Ga", "4e", 0.4324, 0.0757, 0.7355], ["Ge", "4e", 0.0621, 0.0794, 0.7427], ["Ge", "4e", 0.4411, 0.6992, 0.0564], ["O", "4e", 0.0156, 0.0798, 0.309], ["O", "4e", 0.0681, 0.6264, 0.6184], ["O", "4e", 0.069, 0.1971, 0.6001], ["O", "4e", 0.2442, 0.0752, 0.8303], ["O", "4e", 0.2606, 0.6362, 0.0011], ["O", "4e", 0.4247, 0.1971, 0.5854], ["O", "4e", 0.435, 0.6292, 0.616], ["O", "4e", 0.4825, 0.0921, 0.3062]]}}, "values": {"formation_energy_eV_per_atom": -2.207, "energy_above_hull_meV_per_atom": 0, "cohesive_energy_eV_per_atom": 5.13, "band_gap_eV": 3.94, "gap_is_direct": true, "least_direct_gap_eV": 3.94, "density_g_per_cm3": 4.33, "volume_Å3_per_atom": 14.76, "magnetic_order": "none", "dimensions_of_bonding": 3, "is_polar": false, "nearest_neighbours_Å": {"Ge–O": 1.74, "Ga–O": 1.81, "Sr–O": 2.58}, "neighbours": {"Sr": "7 O at 2.58 to 2.70 Å [2 more O at 3.47 to 3.51 Å]", "Ga1 and Ga2": "4 O at 1.81 to 1.85 Å [GaO₄ tetrahedron, angles 99 to 117°]", "Ge1 and Ge2": "4 O at 1.74 to 1.76 Å [GeO₄ tetrahedron, angles 101 to 116°]", "O1, O2, O3, O4, O6, O7 and O8": "1 Ge at 1.74 to 1.76 Å, 1 Ga at 1.82 to 1.85 Å (Ge–O–Ga 118 to 125°) and 1 Sr at 2.58 to 2.70 Å", "O5": "1 Ge at 1.74 Å and 1 Ga at 1.81 Å (Ge–O–Ga 129°)"}, "shortest_distances_of_other_pairs_Å": {"Ga–Ge": 3.09, "Sr–Ge": 3.4, "Sr–Ga": 3.43}, "lowest_mixture_of_other_formulas": [{"formula": "SrGe4O9", "space_group": "P321", "share_of_atoms": 0.462, "formation_energy_eV_per_atom": -2.076, "structure_is_from": "the Materials Project"}, {"formula": "Ga2O3", "space_group": "C2/m", "share_of_atoms": 0.275, "formation_energy_eV_per_atom": -2.087, "structure_is_from": "the Materials Project"}, {"formula": "Sr2Ga2GeO7", "space_group": "P2_1", "share_of_atoms": 0.264, "formation_energy_eV_per_atom": -2.516, "structure_is_from": "our own calculations"}], "energy_above_that_mixture_meV_per_atom": -12}, "measured": ["Measured at an unlisted temperature: a = 8.570 Å, b = 9.666 Å, c = 9.210 Å and β = 90.56° (Calleri and Gazzoni, Acta Crystallographica B 32, 1196, 1976; COD 2106904). The relaxed volume is 0.6% larger. In the measured cell, the relaxed fractional coordinates put every atom within 0.03 Å of its measured place.", "Measured: volume 14.68 Å³/atom (diffraction).", "Measured: volume 14.67 Å³/atom (diffraction)."], "notes_on_the_results": {"notes": ["Through its 7 O, Sr shares edges with 1 Ga and 1 Ge, and corners with 5 Ga and 5 Ge. Through its 4 O, Ga1 shares corners with 3 Sr and 4 Ge. Through its 4 O, Ga2 shares an edge with 1 Sr, and corners with 2 Sr and 4 Ge. Through its 4 O, Ge1 shares an edge with 1 Sr, and corners with 2 Sr and 4 Ga. Through its 4 O, Ge2 shares corners with 3 Sr and 4 Ga.", "The formation energy is relative to fcc Sr (ferromagnetic in r²SCAN, unlike the real metal; the moments lower that metal by about 8 meV per Sr atom), α-Ga, diamond Ge and O₂ molecules.", "The relaxed crystal is itself among the listed phases, one from the Materials Project, and the Materials Project or the COD lists a sample in its space group.", "No moments survive from a start with parallel spins.", "The band gap is direct, at Γ."]}, "run_times": {"relaxation_and_ground_state": ["The learned potential PET-MAD, first guess at the structure, which DFT may not use (52 atoms): 25 s on 4 vCPUs (AMD EPYC).", "r²SCAN single point, 2 runs (52 atoms): 24 s (16 k-points, spin-polarised) and 25 s (54 k-points) on 16 vCPUs (AMD EPYC).", "r²SCAN relaxation (52 atoms, 16 k-points, 4 steps): 32 s on 16 vCPUs (AMD EPYC).", "r²SCAN single point with band energies, 2 runs (52 atoms, 16 k-points): 14 s (bands at 5 k-points) and 44 s (bands at 59 k-points) on 16 vCPUs (AMD EPYC).", "Together these used 39 vCPU-minutes."]}}